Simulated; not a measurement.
{"formula": "Na2HPO3", "space_group": "P2_1/c", "property": "Seebeck coefficient against doping and temperature", "of": {"carriers": "holes"}, "method": {"name": "Boltzmann equation at a constant relaxation time, on r²SCAN's bands with spin–orbit coupling", "program": "The DFT code and BoltzTraP2 26.3.1", "known_error": "In our only tests with gaps over 1 eV in r²SCAN, on three oxides and TiCoSb, whose gaps reach 2.2 eV, it fell short of all 14 measured coefficients, typically by a third. Our checks add no k-points between the lines that a note describes, so a value can occasionally be off by several times what they show, above all where many bands cross near an edge, as in a supercell."}, "notes": ["Each mass is that of one parabolic band with as many holes and the same conductivity or Seebeck coefficient.", "The values without an axis are for grains of all orientations side by side. In so low a symmetry the axes are the conductivity's principal ones, which are found anew at each doping and temperature.", "While one sign of carrier conducts, the coefficient depends on how the relaxation time changes with energy, and not on its length. The second set of values has scattering in proportion to the density of states, which in doped crystals missed measurements by more, nearly always falling short, and sometimes had the wrong sign.", "Doping only moves the Fermi level in the static crystal's bands, which is crude at 10²¹ per cm³. Phonon drag and polarons are left out, and whether the crystal can be so doped or so heated isn't calculated.", "The remaining notes are on the crystal's structure and ground state.", "The gap in r²SCAN is typically 20 to 30% too narrow, by our tests."], "caution": "Some of these results are doubtful; see the notes after them.", "structure": {"cell": {"a": 4.987, "b": 6.92, "c": 10.723, "beta": 115.47}, "sites": [["Na", "4e", 0.0258, 0.0615, 0.2552], ["Na", "4e", 0.381, 0.1957, 0.6056], ["H", "4e", 0.4246, 0.5692, 0.5864], ["P", "4e", 0.2573, 0.7383, 0.5729], ["O", "4e", 0.0117, 0.1851, 0.9017], ["O", "4e", 0.1694, 0.6902, 0.9252], ["O", "4e", 0.4631, 0.6232, 0.1846]], "relaxed_in": "r²SCAN", "starting_structure": "a calculated one from the Materials Project"}, "values": {"net_doping_per_cm3": [1e+18, 1e+19, 1e+20, 1e+21], "seebeck_coefficient_microvolt_per_K": {"300 K": [755, 557, 360, 175], "600 K": [830, 632, 433, 237], "900 K": [860, 662, 463, 265]}, "seebeck_coefficient_with_scattering_by_density_of_states_microvolt_per_K": {"300 K": [685, 486, 290, 111], "600 K": [800, 602, 404, 215], "900 K": [848, 650, 452, 256]}, "seebeck_coefficient_by_axis_microvolt_per_K": {"best conducting": {"300 K": [744, 546, 349, 166], "600 K": [824, 626, 427, 232], "900 K": [858, 660, 461, 267]}, "second": {"300 K": [770, 572, 375, 186], "600 K": [838, 640, 442, 244], "900 K": [863, 665, 466, 263]}, "third": {"300 K": [753, 554, 358, 174], "600 K": [826, 627, 429, 232], "900 K": [857, 658, 460, 262]}}, "conductivity_over_relaxation_time_1e18_per_ohm_m_s": {"300 K": [0.0019, 0.019, 0.18, 1.5], "600 K": [0.001, 0.01, 0.1, 0.95], "900 K": [0.00078, 0.0078, 0.078, 0.74]}, "conductivity_over_relaxation_time_by_axis_1e18_per_ohm_m_s": {"best conducting": {"300 K": [0.0025, 0.025, 0.24, 1.9], "600 K": [0.0013, 0.013, 0.13, 1.2], "900 K": [0.00095, 0.0095, 0.095, 0.91]}, "second": {"300 K": [0.002, 0.02, 0.2, 1.7], "600 K": [0.0012, 0.012, 0.12, 1.1], "900 K": [0.00095, 0.0095, 0.094, 0.9]}, "third": {"300 K": [0.0011, 0.011, 0.11, 0.88], "600 K": [0.0006, 0.0059, 0.059, 0.54], "900 K": [0.00044, 0.0044, 0.044, 0.42]}}, "fermi_level_below_the_valence_band_top_eV": {"300 K": [-0.17, -0.11, -0.05, 0.01], "600 K": [-0.41, -0.29, -0.17, -0.04], "900 K": [-0.65, -0.47, -0.3, -0.11]}, "conductivity_mass_in_electron_masses": {"300 K": [15, 15, 16, 19], "600 K": [27, 27, 28, 30], "900 K": [36, 36, 36, 38]}, "seebeck_mass_in_electron_masses": {"300 K": [7.6, 7.6, 7.6, 7.7], "600 K": [6.8, 6.8, 6.8, 6.6], "900 K": [5.7, 5.7, 5.7, 5.5]}, "highest_power_factor_over_relaxation_time_1e10_W_per_m_K2_s": {"300 K": 4.6, "600 K": 5.3, "900 K": 5.2}, "doping_at_that_power_factor_per_cm3": {"300 K": 9e+20, "600 K": 1e+21, "900 K": 1e+21}, "seebeck_coefficient_at_that_power_factor_microvolt_per_K": {"300 K": 180, "600 K": 237, "900 K": 265}, "gap_of_these_bands_eV": 6.56}, "ground_state": {"method": "r²SCAN", "program": "dft", "energy_above_hull_meV_per_atom": 0, "magnetic_order": "none"}, "notes_on_the_results": {"notes": ["The holes are so heavy that they may hop rather than move in bands, which the calculation assumes.", "The bands have a gap of 6.56 eV, against a gap of 6.55 eV without spin–orbit coupling.", "Within 0.3 eV of their top, the valence bands have maxima at the zone-boundary point k = (0.5, 0, 0) (one valley), at the zone-boundary point k = (0.5, 0, −0.5) (one valley, 0.04 eV lower), at a point near k = (0.28, 0.5, −0.65) (2 valleys, 0.07 eV lower), at a point near k = (0.5, 0.33, 0) (2 valleys, 0.15 eV lower) and further off at other points. Here k is in the reciprocal axes of the conventional cell. Valleys with a barrier of under 15 meV between them count as one. Where two bands cross, the interpolation can make the crossing look like a valley.", "The sums count the calculated bands' states within 1.2 eV of the band edges, with BoltzTraP2's limit on the Fermi function's argument (fd._FD_XMAX) set to 60. For the second set, our script finds the mean squared velocity at each energy in bins of 0.005 meV, on up to eight randomly shifted k-meshes.", "BoltzTraP2 interpolated the bands from 452 k-points that symmetry leaves distinct, and misses further points near the edges by about 1 meV. The crystal's lattice planes lie up to 9.7 Å apart, so each k-point near a band edge was put on a line of 12 across the zone, at right angles to those planes. As a check, the sums were repeated with lines of half as many, and with a Fourier series that is smoother from one line to the next, each time with other random shifts. That changes the given tables of Seebeck coefficients and conductivities by 4% or less, with a coefficient's size taken as at least 86 μV/K and at most 500.", "The highest power factor is sought among the dopings of 10¹⁷ to 10²¹ per cm³ that give the coefficient the carriers' own sign, and leave the Fermi level within 0.5 eV of the gap. At 600 and 900 K it is still rising at one of those limits."]}, "run_times": {"this_property": ["r²SCAN+SOC single point with band energies, 3 runs (28 atoms, 30 k-points): from 21 s (bands at 21 k-points) to 69 s (bands at 129 k-points) on 16 vCPUs (AMD EPYC), summing to 2.0 min.", "r²SCAN+SOC single point with band energies, 2 runs (28 atoms, 30 k-points, bands at 154 k-points): 5.1 to 12 min each on 16 vCPUs (Intel Xeon).", "BoltzTraP2, band interpolation and Boltzmann transport, 3 runs (28 atoms, 18 bands): from 20 s to 28 s (both of those: 452 irreducible k-points) on 4 vCPUs (AMD EPYC), summing to 72 s.", "BoltzTraP2, band interpolation and search for valleys (28 atoms, 18 bands, 150 irreducible k-points): 3 s on 4 vCPUs (AMD EPYC).", "Together these used 5.2 vCPU-hours."]}}